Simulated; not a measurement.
{"formula": "NaRh2O4", "space_group": "Pnma", "property": "magnetocrystalline anisotropy and orbital moments", "method": {"name": "r²SCAN with spin–orbit coupling, by second variation with a local stand-in for r²SCAN's exchange–correlation kernel in the spins' response", "program": "dft", "known_error": "On 20 ferromagnetic metals in our tests, given their measured structures and orders, it had the measured easy direction for 15 and the anisotropy constant within a factor of two for 10, but another order can reverse its sign."}, "notes": ["These values belong to the calculated collinear order, which may well not be the real one, and another order would have others.", "The finest k-mesh has 1,296 points, with 163 empty bands and a smearing of 0.1 eV.", "An element's sites are numbered as they come in the structure.", "The remaining notes are on the crystal's structure and ground state.", "Without a U, r²SCAN can turn an insulating oxide or halide with moments into a metal.", "r²SCAN can give a metal moments that are too large, or that the real one lacks, and can choose the wrong order."], "caution": "The crystal's structure or ground state is in some doubt; see the notes after the results.", "structure": {"cell": {"a": 8.992, "b": 3.053, "c": 10.681}, "sites": [["Na", "4c", 0.2379, 0.25, 0.1563], ["Rh", "4c", 0.0563, 0.25, 0.383], ["Rh", "4c", 0.0869, 0.25, 0.8975], ["O", "4c", 0.0829, 0.25, 0.5704], ["O", "4c", 0.3028, 0.25, 0.8377], ["O", "4c", 0.3829, 0.25, 0.521], ["O", "4c", 0.4683, 0.25, 0.2882]], "relaxed_in": "r²SCAN", "starting_structure": "a measured one from the Crystallography Open Database"}, "values": {"anisotropy_constant_MJ_per_m3": null}, "ground_state": {"method": "r²SCAN", "program": "dft", "energy_above_hull_meV_per_atom": 0, "magnetic_order": "ferromagnetic", "kind_of_order_is_decided_in_this_method": false}, "notes_on_the_results": {"notes": ["None of the figures below is given as a value, since it is an oxide or a halide that comes out as a metal, which is often false and then spoils the anisotropy.", "Spin–orbit coupling is added to the collinear state by second variation. In r²SCAN the spin moments within atomic spheres are Rh1 0.23, Rh2 0.26, O1 0.05, O2 0.06, O3 0.04, O4 0.18 μB. The net spin moment gives μ₀M = 0.15 T.", "The easiest direction comes out as c. Spins along b cost 0.089 meV per magnetic atom more, and along a, the hardest, 0.394. The barrier between the first two is K = 0.389 MJ/m³, to within about 0.009 from the k-points and their smearing.", "Orbital moments within atomic spheres, in second variation, with the spins along c and then along b, and positive where parallel to the atom's spin: Rh1 0.044 and 0.044; Rh2 0.035 and 0.031; O1 0.003 and 0.003; O2 0.001 and 0.004; O3 0.003 and 0.003; O4 0.011 and 0.009 μB.", "The remaining notes are on the crystal's structure and ground state.", "Learned potentials relaxed some other structures of this formula and put them higher, and DFT didn't calculate them, so one may still be lower.", "The magnetic order is undecided, since the lowest states are too close to rank with confidence."]}, "run_times": {"this_property": ["r²SCAN single point with force-theorem magnetic anisotropy, 2 runs (28 atoms, 162 k-points, spin-polarised): 89 s and 5.3 min (1,296-point k-mesh for the non-self-consistent bands) on 16 vCPUs (AMD EPYC).", "pymatgen, Ewald sums of magnetic dipoles: 1 s on 4 vCPUs (AMD EPYC).", "Together these used 1.8 vCPU-hours."]}}